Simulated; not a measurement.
{"formula": "GdSb2", "space_group": "Cmce", "property": "Mössbauer parameters", "of": {"nucleus": "121Sb"}, "method": {"name": "r²SCAN+rVV10", "program": "dft", "known_error": "In our tests its isomer shifts missed 16 measured ones by 0.5 mm/s on average, and its quadrupole couplings missed 83 measured ones of various elements, three of them Sb's, by 10% in the median."}, "notes": ["The parameters are for atoms at rest. Velocities are for the γ ray of 37.13 keV. The coupling is eQVzz, for the ground level's tabulated quadrupole moment Q of −543 mb (Stone, IAEA, INDC(NDS)-0833, 2021). A site's number counts its element's sites in the structure's order.", "The hyperfine field rests on the calculated magnetic order, leaves out its orbital and dipolar parts, and isn't given as a value. At Sb in Pd₂MnSb it was 15% too large (Phys. Rev. C 13, OSTI 7362589).", "The isomer shift is against InSb, from the density at the nucleus by a straight line that is fitted to the measured shifts of 16 sites. In our tests that line put InSb itself at +0.47 mm/s, and not at zero. How well it ranks similar crystals hasn't been tested.", "Spin–orbit coupling is left out, which can move the gradients at and beside Gd and Sb. In our tests it moved some heavy elements' by next to nothing, and Bi's in Bi₂Se₃ by over half.", "The gradients are those of the magnetic state, whose order, uneven filling of the orbitals or slight distortion can give a site a gradient or an asymmetry that the structure's symmetry forbids."], "caution": "The crystal's structure or ground state is in some doubt; see the notes after the results.", "values": {"sites": {"Sb1": {"isomer_shift_mm_per_s": -1.16, "quadrupole_coupling_mm_per_s": 16.38, "Vzz_1e21_V_per_m2": -37.4, "asymmetry": 0.01, "Vzz_axis": "along c", "contact_hyperfine_field_T": null}, "Sb2": {"isomer_shift_mm_per_s": 0.27, "quadrupole_coupling_mm_per_s": -16.09, "Vzz_1e21_V_per_m2": 36.7, "asymmetry": 0.02, "Vzz_axis": "towards a neighbouring Sb", "contact_hyperfine_field_T": null}}, "mean_isomer_shift_mm_per_s": -0.44}, "structure": {"cell": {"a": 6.162, "b": 6.027, "c": 18.042}, "sites": [["Gd", "8f", 0, 0.1435, 0.1104], ["Sb", "8e", 0.25, 0.3763, 0.25], ["Sb", "8f", 0, 0.1383, 0.4367]], "relaxed_in": "r²SCAN+rVV10", "starting_structure": "a calculated one from the Open Quantum Materials Database"}, "ground_state": {"method": "r²SCAN+rVV10", "program": "dft", "energy_above_hull_meV_per_atom": 14, "magnetic_order": "antiferromagnetic"}, "notes_on_the_results": {"notes": ["At Sb1 the calculation gives a contact hyperfine field of size 2.3 to 4.5 T.", "At Sb2 the calculation gives a contact hyperfine field of size 1.2 to 2.1 T.", "By Löwdin's projections, Sb1's valence shell holds 1.66 s and 3.37 p electrons, of which the p orbital along the axis of Vzz holds 1.38 electrons, and the two across it 1.00 each on average; Sb2's valence shell holds 1.58 s and 3.62 p electrons, of which the p orbital along the axis of Vzz holds 0.95 electrons, and the two across it 1.34 each on average. These counts move charge from anions to cations, so they compare only between sites with like neighbours, and to about 0.03 electron. In our tests such counts followed large changes of a gradient, but not always those of about 10%. In a few test crystals an s electron was worth about −19 mm/s of shift, and a p electron +1.", "The remaining notes are on the crystal's structure and ground state.", "r²SCAN+rVV10 can choose the wrong magnetic order in a metal."]}, "run_times": {"this_property": ["r²SCAN+rVV10 single point with electric field gradients, 2 runs (24 atoms, spin-polarised): 3.2 min (128 k-points) and 13 min (312 k-points) on 16 vCPUs (AMD EPYC).", "r²SCAN+rVV10 single point (24 atoms, 128 k-points, spin-polarised): 3.2 min on 16 vCPUs (AMD EPYC).", "Together these used 5.2 vCPU-hours."]}}